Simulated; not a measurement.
{"formula": "TaRuSe4", "space_group": "Pmn2_1", "property": "surface energy and work function", "of": {"face": "(0 0 1)", "terminations": ["2 Se, with 2 Se at 0.42 Å and Ta2Ru2 at 1.77 Å beneath it as cut", "2 Se, with Se at 0.36 Å beneath it as cut"]}, "method": {"name": "r²SCAN+rVV10 on a slab", "program": "dft", "known_error": "In our r²SCAN tests on four faces of Fe and Ni, work functions were 0.25 to 1.0 eV too low, and Fe's mean surface energy matched measurement; other magnets' are untested."}, "notes": ["The slab was started in the crystal's magnetic order, and no other was tried at the face.", "The surface stress is rough: in our test on one face of a metal, it went from 0.8 to 1.9 N/m with the mesh and the thickness.", "Layers, chains or molecules can stay where the learned potential left them, with forces under the limit, so the outer atoms' moves are unsure.", "The moments are sizes, for each element's outermost atoms, however deep those lie. Each is within a sphere whose radius is about 0.4 of its atom's shortest bond, so a change in that bond at the face changes the value by that alone.", "The cut breaks no bond between nearest neighbours.", "The slab's two sides differ, so its energy and stress are their means, and any pair of numbers is in the order of the terminations.", "The slab is bare and stoichiometric. A learned potential (PET-OMat) chose its cut and starting positions, from which r²SCAN+rVV10 relaxed it, with its middle held. A reconstruction may have been missed, and no other thickness was tried.", "The values leave out spin–orbit coupling.", "The remaining notes are on the crystal's structure and ground state.", "The magnetic orders were compared without spin–orbit coupling, which is strong on Ru, and can change which is lowest.", "r²SCAN+rVV10 can give a metal moments that are too large, or that the real one lacks, and can choose the wrong order."], "caution": "The crystal's structure or ground state is in some doubt; see the notes after the results.", "values": {"mean_surface_energy_J_per_m2": 0.19, "cleavage_energy_meV_per_A2": 23.6, "work_function_eV": [5.4, 5.42], "mean_tensile_surface_stress_averaged_over_directions_N_per_m": 0.3, "outer_atoms_move_out_from_slab_middle_A": [{"Se": 0.0}, {"Se": 0.0}], "moment_within_spheres_of_topmost_atoms_μB": [{"Ru": 0.56}, {"Ru": 0.56}], "their_moment_within_spheres_in_the_crystal_μB": [{"Ru": 0.56}, {"Ru": 0.56}]}, "structure": {"cell": {"a": 3.462, "b": 11.839, "c": 12.611}, "sites": [["Ru", "2a", 0, 0.0384, 0], ["Ru", "2a", 0, 0.2494, 0.4892], ["Ta", "2a", 0, 0.5517, 0.9972], ["Ta", "2a", 0, 0.7623, 0.4937], ["Se", "2a", 0, 0.0637, 0.3899], ["Se", "2a", 0, 0.184, 0.8546], ["Se", "2a", 0, 0.3504, 0.1074], ["Se", "2a", 0, 0.3939, 0.6361], ["Se", "2a", 0, 0.5609, 0.3848], ["Se", "2a", 0, 0.6951, 0.8541], ["Se", "2a", 0, 0.8529, 0.0991], ["Se", "2a", 0, 0.9072, 0.6354]], "relaxed_in": "r²SCAN+rVV10", "starting_structure": "a guess, made by putting other elements into another crystal's structure, and relaxing or resizing it with learned potentials", "slab": {"atoms": 24, "thickness_A": 12.6, "surface_cell": {"a": 3.46, "b": 11.84, "gamma": 90.0}}}, "ground_state": {"method": "r²SCAN+rVV10", "program": "dft", "energy_above_hull_meV_per_atom": 27, "magnetic_order": "ferrimagnetic", "kind_of_order_is_decided_in_this_method": false}, "notes_on_the_results": {"notes": ["The remaining notes are on the crystal's structure and ground state.", "The magnetic order is undecided, since the lowest states are too close to rank with confidence. Its opposed Ru moments are equal, as in an antiferromagnet, and it counts as ferrimagnetic only because no symmetry relates their sites.", "Spin–orbit coupling takes the ground state's density of states at the Fermi level from 0.23 to 0.15 per eV per atom."]}, "run_times": {"this_property": ["The learned potential PET-OMat, first guess at the structure, which DFT may not use (24 atoms): 10 s on 4 vCPUs (AMD EPYC).", "The learned potential PET-OMat, screening and relaxations of candidate slabs, 2 runs (at most 96 atoms): 60 s (1 face) and 4.3 min (13 faces) on 16 vCPUs.", "r²SCAN+rVV10 relaxation in a fixed cell, 2 runs (spin-polarised, cell with vacuum): 1.9 min (24 atoms, 44 k-points, 5 steps) and 13 min (72 atoms, 11 k-points, 7 steps) on 16 vCPUs (Intel Xeon).", "r²SCAN+rVV10 single point, 4 runs (spin-polarised): from 96 s (24 atoms, 80 k-points, cell with vacuum) to 10 min (72 atoms, 32 k-points, cell with vacuum) on 16 vCPUs (Intel Xeon), summing to 24 min.", "Together these used 12 vCPU-hours.", "These runs were for 2 cuts of its faces together."]}}